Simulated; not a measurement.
{"formula": "La2IrPt3Al4", "space_group": "P-4m2", "property": "electric field gradients and quadrupole couplings", "method": {"name": "r²SCAN", "program": "dft", "known_error": "These runs use's own PAW data, which differ from the ground state's."}, "notes": ["The gradients are for atoms at rest. Vzz is the tensor's principal value of largest size. A coupling is the size of eQVzz/h, for the isotope's tabulated quadrupole moment Q (Stone, IAEA, INDC(NDS)-0833, 2021). A site's number counts its element's sites in the structure's order.", "Spin–orbit coupling is left out, which can move the gradients at and beside Ir and Pt. In our tests it moved some heavy elements' by next to nothing, and Bi's in Bi₂Se₃ by over half."], "values": {"sites": {"La": {"Vzz_1e21_V_per_m2": 5.04, "asymmetry": 0.0, "isotope": "139La", "quadrupole_coupling_size_MHz": 25.1, "highest_NQR_line_MHz": 5.38}, "Ir": {"Vzz_1e21_V_per_m2": 7.92, "asymmetry": 0.0, "Vzz_axis": "along c", "isotope": "191Ir", "quadrupole_coupling_size_MHz": 156, "highest_NQR_line_MHz": 78.1}, "Pt1": {"Vzz_1e21_V_per_m2": 12.2, "asymmetry": 0.0}, "Pt2": {"Vzz_1e21_V_per_m2": -4.34, "asymmetry": 0.49}, "Al1": {"Vzz_1e21_V_per_m2": -0.38, "asymmetry": 0.0, "isotope": "27Al", "quadrupole_coupling_size_MHz": 1.35, "highest_NQR_line_MHz": 0.405}, "Al2": {"Vzz_1e21_V_per_m2": -0.28, "asymmetry": 0.0, "isotope": "27Al", "quadrupole_coupling_size_MHz": 1.01, "highest_NQR_line_MHz": 0.302}, "Al3": {"Vzz_1e21_V_per_m2": -1.03, "asymmetry": 0.8, "isotope": "27Al", "quadrupole_coupling_size_MHz": 3.65, "highest_NQR_line_MHz": 0.997}}}, "structure": {"cell": {"a": 4.295, "c": 10.428}, "sites": [["La", "2g", 0, 0.5, 0.2474], ["Ir", "1a", 0, 0, 0], ["Pt", "1b", 0.5, 0.5, 0], ["Pt", "2g", 0, 0.5, 0.6332], ["Al", "1c", 0.5, 0.5, 0.5], ["Al", "1d", 0, 0, 0.5], ["Al", "2g", 0, 0.5, 0.8767]], "relaxed_in": "r²SCAN", "starting_structure": "a calculated one from the Alexandria database"}, "ground_state": {"method": "r²SCAN", "program": "dft", "energy_above_hull_meV_per_atom": 9, "magnetic_order": "none"}, "notes_on_the_results": {"notes": ["By Löwdin's projections in the DFT code, Ir's d orbitals hold 8.16 electrons, and dxy + dx²−y² − (dxz + dyz)/2 − dz² is −0.15, with z along the axis of Vzz. These counts move charge from anions to cations, so they compare only between sites with like neighbours, and to about 0.03 electron. A positive imbalance makes Vzz more positive, but uneven p orbitals, which aren't counted, often outweigh it.", "The gradient at Pt1 and Pt2 is what is left of large parts that cancel.", "The gradient at Ir is less sure than the known error says.", "At La, Pt1, Pt2, Al1, Al2 and Al3, a coarser mesh of k-points may change the gradient by up to a quarter, or by 0.04 × 10²¹ V/m² where it is small.", "We haven't compared a gradient at Pt1 and Pt2 with measurement, so the known error doesn't cover it."]}, "run_times": {"this_property": ["r²SCAN single point with electric field gradients (10 atoms, 2,000 k-points): 3.8 min on 4 vCPUs (Intel Xeon).", "r²SCAN single point with electric field gradients on a coarser k-mesh as a check (10 atoms, 968 k-points): 53 s on 4 vCPUs (Intel Xeon).", "r²SCAN single point (10 atoms, 432 k-points): 31 s on 4 vCPUs (AMD EPYC).", "Together these used 21 vCPU-minutes."]}}